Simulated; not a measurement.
{"formula": "YBe13", "space_group": "Fm-3c", "property": "relaxed structure and formation energy", "method": {"name": "r²SCAN", "program": "dft", "known_error": "On alloys and other crystals with few anions or none in our tests, it missed measured formation enthalpies by 0.05 eV per atom and volumes by 1.5% on average. Its competing phases and elements may have used one too. Put on one zero, their energies agreed within 0.13 meV per atom in nine of ten, but about one magnetic run in fifty ended in another state."}, "notes": ["A learned potential took the relaxation's first steps, and DFT finished it. No distortion of lower symmetry was looked for, except any that an order of spins or orbitals brings, so the crystal may be unstable against one.", "The hull is built from a list of measured and predicted phases of these elements, in the same method. Most of those were relaxed by a learned potential and then loosely by DFT, which in a few left the potential's cell as it was.", "In our tests the cohesive energies of 22 transition metals missed by 0.4 eV per atom on average, and a compound carries its elements' errors in proportion.", "The states at the Fermi level are averaged over about 0.1 eV.", "A label such as Be1 counts that element's sites, in the structure's order.", "The formation energy is relative to hcp Y (ferromagnetic in r²SCAN, unlike the real metal; the moments lower it by about 40 meV per atom) and hcp Be.", "Our list of phases has no other structure of this formula, so none was compared."], "values": {"formation_energy_eV_per_atom": -0.197, "energy_above_hull_meV_per_atom": 0, "cohesive_energy_eV_per_atom": 4.02, "band_gap_eV": 0.0, "states_at_fermi_level_per_eV_per_atom": 0.18, "unenhanced_sommerfeld_coefficient_mJ_per_K2_per_mol_of_atoms": 0.42, "density_g_per_cm3": 2.59, "volume_Å3_per_atom": 9.45, "magnetic_order": "none", "dimensions_of_bonding": 3, "is_polar": false, "nearest_neighbours_Å": {"Be–Be": 2.14, "Y–Be": 3.0}, "neighbours": {"Y": "24 Be at 3.00 Å", "Be1": "12 Be at 2.14 Å [icosahedron]", "Be2": "10 Be at 2.14 to 2.32 Å and 2 Y at 3.00 Å"}, "lowest_mixture_of_other_formulas": [{"formula": "Y2Be17", "space_group": "R-3m", "share_of_atoms": 0.679, "formation_energy_eV_per_atom": -0.142, "structure_is_by_analogy": true}, {"formula": "Be", "share_of_atoms": 0.321}], "energy_above_that_mixture_meV_per_atom": -101}, "measured": ["Measured: density 2.56 g/cm³."], "structure": {"cell": {"a": 10.19}, "sites": [["Y", "8a", 0.25, 0.25, 0.25], ["Be", "8b", 0, 0, 0], ["Be", "96i", 0, 0.1137, 0.1764]], "relaxed_in": "r²SCAN", "before_relaxation": {"source": "a calculated one from the Materials Project", "space_group": "Fm-3c", "cell": {"a": 10.209}, "sites": [["Y", "8a", 0.25, 0.25, 0.25], ["Be", "8b", 0, 0, 0], ["Be", "96i", 0, 0.1136, 0.1762]]}}, "notes_on_the_results": {"notes": ["The relaxed crystal is itself among the listed phases, one from the Materials Project, and the Materials Project or the COD lists a sample in its space group.", "No moments survive from a start with parallel spins."]}, "run_times": {"relaxation_and_ground_state": ["r²SCAN single point, 4 runs (28 atoms): from 6 s (5×5×5 k-mesh, light settings) to 12 s (4×4×4 k-mesh, spin-polarised) on 4 vCPUs (AMD EPYC), summing to 37 s.", "r²SCAN relaxation (28 atoms, 5×5×5 k-mesh, 6 steps): 5 s on 16 vCPUs (AMD EPYC).", "r²SCAN single point with band energies (28 atoms, 6×6×6 k-mesh, bands at 47 k-points): 5 s on 16 vCPUs (AMD EPYC).", "Together these used 5.1 vCPU-minutes."]}}